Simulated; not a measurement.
{"formula": "LiBr", "space_group": "Fm-3m", "property": "elastic stiffness", "method": {"name": "r²SCAN, from the stresses under strains of about 1% with the atoms relaxed, at 0 K", "program": "dft", "known_error": "In our tests of r²SCAN on semiconductors and insulators without moments, the bulk modulus was typically 6% from the measured one (167 crystals), and the shear modulus 4%, mostly too high (57)."}, "notes": ["The constants are the independent ones, in Voigt's notation.", "The first three moduli are a polycrystal's, as Hill's means of Reuss's and Voigt's bounds, and they give the sound speeds and the Debye temperature. The hydrostatic bulk modulus is a single crystal's, in the limit of zero pressure. The minimum conductivity is Cahill's estimate of what vibrations alone would carry in the same solid fully disordered, at high temperature, and isn't the crystal's.", "An elastically stable crystal can still have unstable vibrations.", "The remaining notes are on the crystal's structure and ground state.", "A real form can lie above another if it is made at high pressure or temperature. DFT can also misrank two forms, as r²SCAN puts rutile above anatase, and hcp Co above bcc.", "The gap of a halide in r²SCAN is typically 25 to 35% too narrow, by our tests."], "caution": "The crystal's structure or ground state is in some doubt; see the notes after the results.", "structure": {"cell": {"a": 5.48}, "sites": [["Li", "4a", 0, 0, 0], ["Br", "4b", 0.5, 0.5, 0.5]], "relaxed_in": "r²SCAN", "starting_structure": "a measured one from the Crystallography Open Database"}, "values": {"bulk_modulus_GPa": 27.9, "shear_modulus_GPa": 18.5, "young_modulus_GPa": 45.5, "poisson_ratio": 0.23, "elastically_stable": true, "elastic_constants_GPa": {"C11": 48.1, "C12": 17.8, "C44": 21.2}, "density_g_per_cm3": 3.5, "hydrostatic_bulk_modulus_GPa": 27.9, "bulk_modulus_bounds_GPa": [27.9, 27.9], "shear_modulus_bounds_GPa": [18.3, 18.8], "universal_anisotropy_index": 0.14, "bulk_over_shear_modulus": 1.51, "young_moduli_along_x_y_z_GPa": [38.5, 38.5, 38.5], "linear_compressibilities_along_x_y_z_per_TPa": [11.9, 11.9, 11.9], "longitudinal_sound_speed_km_per_s": 3.87, "transverse_sound_speed_km_per_s": 2.3, "mean_sound_speed_km_per_s": 2.55, "debye_temperature_K": 277, "minimum_lattice_thermal_conductivity_W_per_m_K": 0.63}, "measured": ["The measured bulk modulus is 26.3 GPa, at 4.2 K (quoted by Doll and Stoll, arXiv:cond-mat/9801031, 1998).", "The measured isotropic Poisson's ratio is 0.256, at 298 K (quoted by Sanditov et al., Physics of the Solid State, 2021).", "The measured longitudinal speed of sound is 3.62 km/s, at 298 K (quoted by Belomestnykh, 2004).", "The measured transverse speed of sound is 2.07 km/s, at 298 K (quoted by Belomestnykh, 2004).", "The measured elastic constants are C₁₁ = 39.4 GPa and C₁₂ = 18.7 GPa, at 300 K, on a single crystal (quoted by Belomestnykh et al., 2012).", "The measured elastic constant C₄₄ is 19.3 GPa (quoted by Yazar et al., Turkish Journal of Physics, 2001).", "Crystals usually soften as they warm, so a modulus that is measured at room temperature tends to lie below the true one at 0 K.", "Measured: C11 39.4 GPa (single crystal, 298 K).", "Measured: C11 39.29 GPa (B1, single crystal, 298 K, adiabatic).", "Measured: C12 18.8 GPa (single crystal, 298 K).", "Measured: C12 18.8 GPa (rock salt, single crystal).", "Measured: C44 19.1 GPa (single crystal, 298 K).", "Measured: C44 19.1 GPa (rock salt, single crystal).", "Measured: Debye temperature 340 K.", "Measured: Debye temperature 248 K (from elastic constants).", "Measured: Debye temperature 246.8 K (NaCl structure, from elastic constants, zero pressure).", "Measured: Poisson's ratio 0.255 (NaCl structure, polycrystal, 298 K, Voigt-Reuss-Hill average of single-crystal constants, from single-crystal elastic constants).", "Measured: Poisson's ratio 0.253 (rock salt, 295 K, Hill average of single-crystal elastic constants, ultrasonic pulse).", "Measured: Young's modulus 37.67 GPa (NaCl structure, polycrystal, 298 K, Voigt-Reuss-Hill average of single-crystal constants, from single-crystal elastic constants).", "Measured: bulk modulus 23.8 GPa (NaCl structure, 298 K, adiabatic).", "Measured: bulk modulus 23.8 GPa (rocksalt, 293 K).", "Measured: density 3.46 g/cm³ (theoretical density).", "Measured: density 3.47 g/cm³ (given as specific gravity).", "Measured: longitudinal speed of sound 3.613 km/s (rock salt, 300 K, Hill average of single-crystal elastic constants, ultrasonic pulse).", "Measured: longitudinal speed of sound 3.621 km/s (isotropic speed).", "Measured: longitudinal speed of sound 3.624 km/s (rock salt, 295 K, Hill average of single-crystal elastic constants, ultrasonic pulse).", "Measured: shear modulus 14.7 GPa (rock salt, 300 K, Hill average of single-crystal elastic constants, ultrasonic pulse).", "Measured: shear modulus 15.02 GPa (NaCl structure, polycrystal, 298 K, Voigt-Reuss-Hill average of single-crystal constants, from single-crystal elastic constants).", "Measured: transverse speed of sound 2.072 km/s (isotropic speed).", "Measured: transverse speed of sound 2.083 km/s (rock salt, 295 K, Hill average of single-crystal elastic constants, ultrasonic pulse)."], "ground_state": {"method": "r²SCAN", "program": "dft", "energy_above_hull_meV_per_atom": 7, "magnetic_order": "none"}, "notes_on_the_results": {"notes": ["The remaining notes are on the crystal's structure and ground state.", "The crystal lies 7 meV per atom above another structure of this formula, one from the Materials Project in space group P6_3mc.", "The competing phase LiBr in space group P6_3mc has its ions in tetrahedra, and isn't the usual form, which is rock salt."]}, "run_times": {"this_property": ["r²SCAN relaxation in a fixed cell for the elastic constants, 2 runs (2 atoms, 432 k-points, 1 step): 5 to 6 s each on 4 vCPUs (AMD EPYC)."]}}